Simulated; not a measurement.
{"formula": "BaPtSn", "space_group": "P2_13", "property": "relaxed structure and formation energy", "method": {"name": "r²SCAN", "program": "our DFT code", "known_error": "On alloys and other crystals with few anions or none in our tests, it missed measured formation enthalpies by 0.05 eV per atom and volumes by 1.5% on average. Its competing phases and elements may have used any of our builds. Put on one zero, their energies agreed within 0.13 meV per atom in nine of ten, but about one magnetic run in fifty ended in another state."}, "notes": ["A learned potential took the relaxation's first steps, and DFT finished it. No distortion of lower symmetry was looked for, except any that an order of spins or orbitals brings, so the crystal may be unstable against one.", "The values with spin–orbit coupling rest on a further run, with no atom moved. All the others leave it out. In our tests on six compounds, our DFT code and VASP differed by 0.01 eV per atom on average in the coupling's effect on the formation energy.", "The hull is built from a list of measured and predicted phases of these elements, in the same method. Most of those were relaxed by a learned potential and then loosely by DFT, which in a few left the potential's cell as it was.", "In our tests the cohesive energies of 22 transition metals missed by 0.4 eV per atom on average, and a compound carries its elements' errors in proportion.", "The states at the Fermi level are averaged over about 0.1 eV.", "The formation energy is relative to bcc Ba, fcc Pt and grey Sn.", "r²SCAN puts grey tin, the reference for Sn, about 0.1 eV per atom too far below white tin, the metal (against the real difference in Mehl et al., arXiv:2010.07168). So a metal's formation energy can be about 0.1 eV too high for each Sn atom, as our fit to measured intermetallics also finds, with a wide scatter. That changes its energy above the hull only where elemental Sn is a competing phase."], "values": {"formation_energy_eV_per_atom": -0.963, "energy_above_hull_meV_per_atom": 0, "cohesive_energy_eV_per_atom": 4.62, "band_gap_eV": 0.0, "states_at_fermi_level_per_eV_per_atom": 0.2, "unenhanced_sommerfeld_coefficient_mJ_per_K2_per_mol_of_atoms": 0.47, "density_g_per_cm3": 8.2, "volume_Å3_per_atom": 30.46, "magnetic_order": "none", "formation_energy_with_spin_orbit_eV_per_atom": -0.938, "band_gap_with_spin_orbit_eV": 0.0, "states_at_fermi_level_with_spin_orbit_per_eV_per_atom": 0.2, "dimensions_of_bonding": 3, "is_polar": false, "nearest_neighbours_Å": {"Pt–Sn": 2.59, "Ba–Pt": 3.28}, "neighbours": {"Ba": "4 Pt (1 at 3.28 and 3 at 3.52 Å) and 7 Sn (3 at 3.77, 3 at 3.86 and 1 at 3.90 Å)", "Pt": "3 Sn at 2.59 Å and 4 Ba (1 at 3.28 and 3 at 3.52 Å)", "Sn": "3 Pt at 2.59 Å and 7 Ba (3 at 3.77, 3 at 3.86 and 1 at 3.90 Å)"}, "lowest_mixture_of_other_formulas": [{"formula": "BaPt2Sn2", "space_group": "P2_1/m", "share_of_atoms": 0.476, "formation_energy_eV_per_atom": -0.869, "structure_is_from": "OQMD"}, {"formula": "BaSn", "space_group": "Cmcm", "share_of_atoms": 0.286, "formation_energy_eV_per_atom": -0.846, "structure_is_from": "the Materials Project"}, {"formula": "Ba2Pt3", "space_group": "Cmce", "share_of_atoms": 0.238, "formation_energy_eV_per_atom": -0.903, "structure_is_from": "OQMD"}], "energy_above_that_mixture_meV_per_atom": -92}, "structure": {"cell": {"a": 7.15}, "sites": [["Ba", "4a", 0.3458, 0.3458, 0.3458], ["Pt", "4a", 0.081, 0.081, 0.081], ["Sn", "4a", 0.6606, 0.6606, 0.6606]], "relaxed_in": "r²SCAN", "before_relaxation": {"source": "a calculated one, made by putting other elements into a structure from the Materials Project or the Crystallography Open Database and relaxing it with the learned potential PET-OMat", "space_group": "P2_13", "cell": {"a": 7.225}, "sites": [["Ba", "4a", 0.3471, 0.3471, 0.3471], ["Pt", "4a", 0.0829, 0.0829, 0.0829], ["Sn", "4a", 0.6598, 0.6598, 0.6598]]}}, "notes_on_the_results": {"notes": ["Learned potentials relaxed some other structures of this formula and put them higher, and DFT didn't calculate them. The nearest is in space group Pnma, and is estimated to lie about 75 meV per atom higher.", "The relaxed crystal is itself among the listed phases, one built by analogy with a form of BaPtGe.", "No lower state came from starting with parallel spins.", "Its electrons could fill whole bands, but these overlap the next by at least 0.77 eV."]}, "run_times": {"relaxation_and_ground_state": ["The learned potential PET-MAD, first guess at the structure, which DFT may not use (12 atoms): 14 s on 4 vCPUs (AMD EPYC).", "Our DFT code, r²SCAN single point, 5 runs (12 atoms): from 11 s (5×5×5 k-mesh, light settings) to 23 s (250 k-points) on 4 vCPUs (AMD EPYC), summing to 90 s.", "Our DFT code, r²SCAN relaxation (12 atoms, 108 k-points, 4 steps): 9 s on 16 vCPUs (AMD EPYC).", "Our DFT code, r²SCAN single point with band energies (12 atoms, 128 k-points, bands at 65 k-points): 18 s on 16 vCPUs (AMD EPYC).", "Our DFT code, r²SCAN single point with density of states (12 atoms, 54 k-points, 432-point k-mesh for the density of states): 23 s on 4 vCPUs (AMD EPYC).", "Our DFT code, r²SCAN+SOC single point with density of states (12 atoms, 54 k-points, 432-point k-mesh for the density of states): 16 s on 16 vCPUs (AMD EPYC).", "Together these used 20 vCPU-minutes."]}}